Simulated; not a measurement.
{"formula": "NiSnTeO6", "space_group": "P-31c", "property": "Mössbauer parameters", "of": {"nucleus": "119Sn"}, "method": {"name": "r²SCAN", "program": "dft", "known_error": "In our tests its isomer shifts missed 27 measured ones by 0.12 mm/s on average, and its splittings were typically a quarter off, and too large for tin(II)."}, "notes": ["Those differ slightly, which adds to the error of any difference between the runs, and can by itself fail a check.", "The parameters are for atoms at rest. Velocities are for the γ ray of 23.87 keV. They are calculated without the U, on the structure and in the magnetic order that r²SCAN+U gave. The splitting has the sign of eQVzz, for the excited level's tabulated quadrupole moment Q of −132 mb (Stone, IAEA, INDC(NDS)-0833, 2021).", "The hyperfine field rests on the calculated magnetic order, leaves out its orbital and dipolar parts, and isn't given as a value. At Sb in Pd₂MnSb it was 15% too large (Phys. Rev. C 13, OSTI 7362589).", "The isomer shift is against CaSnO₃ or SnO₂, from the density at the nucleus by a straight line that is fitted to the measured shifts of 27 sites. How well it ranks similar crystals hasn't been tested.", "Spin–orbit coupling is left out, which can move the gradients at and beside Sn and Te. In our tests it moved some heavy elements' by next to nothing, and Bi's in Bi₂Se₃ by over half.", "The gradients are those of the magnetic state, whose order, uneven filling of the orbitals or slight distortion can give a site a gradient or an asymmetry that the structure's symmetry forbids.", "The remaining notes are on the crystal's structure and ground state.", "In our tests on oxides of divalent Mn or Ni, the gap in r²SCAN with a U was mostly too narrow, by up to 1.8 eV.", "r²SCAN+U can choose the wrong magnetic order, or give one to a crystal that really has none."], "structure": {"cell": {"a": 5.073, "c": 8.894}, "sites": [["Ni", "2c", "1/3", "2/3", 0.25], ["Sn", "2b", 0, 0, 0], ["Te", "2d", "2/3", "1/3", 0.25], ["O", "12i", 0.0173, 0.3512, 0.6296]], "relaxed_in": "r²SCAN+U (U = 2.4 eV on Ni)", "starting_structure": "a calculated one from the Alexandria database"}, "values": {"sites": {"Sn": {"isomer_shift_mm_per_s": 0.05, "quadrupole_splitting_mm_per_s": 0.05, "Vzz_1e21_V_per_m2": -0.6, "asymmetry": 0, "Vzz_axis": "along c", "contact_hyperfine_field_T": null}}}, "ground_state": {"method": "r²SCAN+U", "program": "dft", "energy_above_hull_meV_per_atom": 40, "magnetic_order": "antiferromagnetic"}, "notes_on_the_results": {"notes": ["At Sn the calculation gives a contact hyperfine field of zero.", "By Löwdin's projections, Sn's valence shell holds 0.83 s and 1.42 p electrons, of which the p orbital along the axis of Vzz holds 0.48 electrons, and the two across it 0.47 each on average. These counts move charge from anions to cations, so they compare only between sites with like neighbours, and to about 0.03 electron. In our tests an imbalance of under 0.2 electron followed the gradient poorly. In a few test crystals an s electron was worth about +3.6 mm/s of shift, and a p electron −0.4.", "The remaining notes are on the crystal's structure and ground state.", "The crystal lies 40 meV per atom above another structure of this formula, one built by analogy with a form of NiPtTeO₆, in space group P4_2nm."]}, "run_times": {"this_property": ["r²SCAN single point (18 atoms, 48 k-points, spin-polarised): 16 s on 4 vCPUs (AMD EPYC).", "r²SCAN single point (18 atoms, 320 k-points, spin-polarised): 20 s on 16 vCPUs (AMD EPYC).", "r²SCAN single point with electric field gradients (18 atoms, 320 k-points, spin-polarised): 28 s on 16 vCPUs (AMD EPYC).", "r²SCAN single point (18 atoms, 320 k-points, spin-polarised): 28 s on 16 vCPUs (AMD EPYC).", "Together these used 21 vCPU-minutes."]}}